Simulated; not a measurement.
{"formula": "Na2Ba2BiSb", "space_group": "P-6m2", "property": "electric field gradients and quadrupole couplings", "method": {"name": "r²SCAN+rVV10", "program": "dft", "known_error": "In our tests on 74 crystals, 83 quadrupole couplings of various elements lay typically 10% from the measured ones, and within 25% four times in five, though small ones can be far off."}, "notes": ["The gradients are for atoms at rest. Vzz is the tensor's principal value of largest size. A coupling is the size of eQVzz/h, for the isotope's tabulated quadrupole moment Q (Stone, IAEA, INDC(NDS)-0833, 2021, and for Bi arXiv:2503.19488). A site's number counts its element's sites in the structure's order. The gradients are calculated with harder PAW data than usual, which can change the gradients at elements other than Bi by about a tenth.", "Spin–orbit coupling is left out, which can move the gradients at and beside Bi and Sb. In our tests it moved some heavy elements' by next to nothing, and Bi's in Bi₂Se₃ by over half.", "The remaining notes are on the crystal's structure and ground state.", "The ground state's two gaps alone don't show whether spin–orbit coupling has inverted the bands.", "Without spin–orbit coupling, the gap in r²SCAN+rVV10 of a compound of Pb, Bi or Po can be far wider than the real one, as it is in PbTe and Bi₂Te₃.", "With spin–orbit coupling a gap in r²SCAN+rVV10 is usually too narrow, unless the bands are inverted, so it needn't be nearer the real one than the gap without."], "structure": {"cell": {"a": 5.296, "c": 8.701}, "sites": [["Na", "1a", 0, 0, 0], ["Na", "1d", "1/3", "2/3", 0.5], ["Ba", "2i", "2/3", "1/3", 0.2473], ["Bi", "1b", 0, 0, 0.5], ["Sb", "1c", "1/3", "2/3", 0]], "relaxed_in": "r²SCAN+rVV10", "starting_structure": "a calculated one from the Open Quantum Materials Database"}, "values": {"sites": {"Na1": {"Vzz_1e21_V_per_m2": 1.88, "asymmetry": 0.0, "isotope": "23Na", "quadrupole_coupling_size_MHz": 4.74, "highest_NQR_line_MHz": 2.37}, "Na2": {"Vzz_1e21_V_per_m2": 1.88, "asymmetry": 0.0, "isotope": "23Na", "quadrupole_coupling_size_MHz": 4.73, "highest_NQR_line_MHz": 2.37}, "Ba": {"Vzz_1e21_V_per_m2": 0.75, "asymmetry": 0.0, "isotope": "137Ba", "quadrupole_coupling_size_MHz": 4.27, "highest_NQR_line_MHz": 2.13}, "Bi": {"Vzz_1e21_V_per_m2": 4.46, "asymmetry": 0.0, "Vzz_axis": "along c", "isotope": "209Bi", "quadrupole_coupling_size_MHz": 45.5, "highest_NQR_line_MHz": 7.59}, "Sb": {"Vzz_1e21_V_per_m2": 0.97, "asymmetry": 0.0, "isotope": "121Sb", "quadrupole_coupling_size_MHz": 12.7, "highest_NQR_line_MHz": 3.81}}}, "ground_state": {"method": "r²SCAN+rVV10", "program": "dft", "energy_above_hull_meV_per_atom": 41, "magnetic_order": "none"}, "notes_on_the_results": {"notes": ["By Löwdin's projections, Bi's p orbital along the axis of Vzz holds 1.42 electrons, and the two across it 1.41 each on average. These counts move charge from anions to cations, so they compare only between sites with like neighbours, and to about 0.03 electron. In our tests an imbalance of under 0.2 electron followed the gradient poorly."]}, "run_times": {"this_property": ["r²SCAN+rVV10 single point with electric field gradients (6 atoms, 245 k-points, 800 eV cutoff): 54 s on 4 vCPUs (Intel Xeon).", "r²SCAN+rVV10 single point (6 atoms, 245 k-points): 19 s on 4 vCPUs (Intel Xeon).", "Together these used 4.9 vCPU-minutes."]}}